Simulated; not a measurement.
{"formula": "Ca2MgAsP", "space_group": "Cmc2_1", "property": "effective masses", "method": {"name": "r²SCAN without spin–orbit coupling or phonons, as the bare bands' conductivity masses, averaged over each edge's carriers at 300 K", "program": "The DFT code and BoltzTraP2 26.3.1", "known_error": "In our tests against HSE06 with spin–orbit coupling, r²SCAN's mean masses were 8% off for the electrons of 12 semiconductors and 13% off for the holes of nine, which were mostly too light."}, "notes": ["A carrier's mass is the harmonic mean over directions.", "The distance to the next band is the least at one k-point, among the states within 0.1 eV of the edge.", "Coordinates of k are in the reciprocal axes of the conventional cell.", "The remaining notes are on the crystal's structure and ground state.", "The gap in r²SCAN is typically 20 to 30% too narrow, by our tests."], "structure": {"cell": {"a": 4.219, "b": 15.943, "c": 7.286}, "sites": [["Ca", "4a", 0, 0.0388, 0], ["Ca", "4a", 0, 0.2051, 0.35], ["Mg", "4a", 0, 0.4016, 0.1576], ["As", "4a", 0, 0.4375, 0.7951], ["P", "4a", 0, 0.1755, 0.7465]], "relaxed_in": "r²SCAN", "starting_structure": "a calculated one from the Open Quantum Materials Database"}, "values": {"electron_mass_mₑ": 0.4, "electron_masses_by_direction_mₑ": {"along a": 0.18, "along c": 1.1, "along b": 1.1}, "electron_density_of_states_mass_mₑ": 0.57, "effective_density_of_conduction_states_at_300_K_per_cm3": 1.1e+19, "conduction_bottom_at": "zone-boundary point k = (0, 1, 0)", "distance_to_the_next_conduction_band_eV": 0.86, "hole_mass_mₑ": 1.3, "hole_masses_by_direction_mₑ": {"along a": 1.1, "along b": 1.4, "along c": 1.5}, "hole_density_of_states_mass_mₑ": 1.6, "effective_density_of_valence_states_at_300_K_per_cm3": 5e+19, "valence_top_at": "Γ", "distance_to_the_next_valence_band_eV": 0.03}, "ground_state": {"method": "r²SCAN", "program": "dft", "energy_above_hull_meV_per_atom": 0, "magnetic_order": "none"}, "run_times": {"this_property": ["r²SCAN single point with band energies (10 atoms, 48 k-points, bands at 51 k-points): 27 s on 4 vCPUs (AMD EPYC).", "r²SCAN single point with band energies, 5 runs (10 atoms, 48 k-points): from 11 s (bands at 249 k-points) to 20 s (bands at 320 k-points) on 16 vCPUs (AMD EPYC), summing to 69 s.", "BoltzTraP2, band interpolation and Boltzmann transport (10 atoms, 6 bands, 687 irreducible k-points): 25 s on 4 vCPUs (AMD EPYC).", "Together these used 22 vCPU-minutes."]}}